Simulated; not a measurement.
{"formula": "Sr2HfSnO6", "space_group": "Fm-3m", "property": "band gap", "method": {"name": "HSE06, without phonons or spin–orbit coupling, but for the values that name the coupling", "program": "dft", "known_error": "In our tests on crystals other than halides to which it gave 4 to 6 eV, HSE06 missed 14 measured band gaps by 0.4 eV on average, nearly always too narrow, and 28 edges of absorption by as much, either way."}, "notes": ["The change that spin–orbit coupling makes to the gap is from HSE06 made self-consistent with it."], "values": {"band_gap_eV": 5.76, "gap_type": "direct", "valence_top_at": "Γ", "conduction_bottom_at": "Γ", "least_direct_gap_eV": 5.76, "band_gap_with_spin_orbit_eV": 5.76, "least_direct_gap_with_spin_orbit_eV": 5.76}, "structure": {"cell": {"a": 8.175}, "sites": [["Sr", "8c", 0.25, 0.25, 0.25], ["Hf", "4a", 0, 0, 0], ["Sn", "4b", 0.5, 0.5, 0.5], ["O", "24e", 0.251, 0, 0]], "relaxed_in": "r²SCAN", "starting_structure": "a calculated one from the Alexandria database"}, "ground_state": {"method": "r²SCAN", "program": "dft", "energy_above_hull_meV_per_atom": 29, "band_gap_eV": 4.86, "band_gap_with_spin_orbit_eV": 4.86, "magnetic_order": "none"}, "notes_on_the_results": {"notes": ["The remaining notes are on the crystal's structure and ground state.", "The crystal lies 29 meV per atom above another structure of this formula, one from Alexandria in space group P2_1/c."]}, "run_times": {"this_property": ["HSE06 single point, 2 runs (10 atoms): 6 s (4×4×4 k-mesh) and 6 s (3×3×3 k-mesh) on 16 vCPUs (AMD EPYC).", "HSE06+SOC single point (10 atoms, 3×3×3 k-mesh): 17 s on 16 vCPUs (AMD EPYC).", "Together these used 7.7 vCPU-minutes."]}}